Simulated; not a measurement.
{"formula": "CuNb2O6", "space_group": "P2_1/c", "property": "surface energy and band edges", "of": {"face": "(0 1 1)", "termination": "O, with O at 0.91 Å, Nb at 1.45 Å, O at 1.56 Å, NbO at 1.66 Å, 2 O at 2.27 Å, O at 2.68 Å and Nb at 3.08 Å beneath it as cut"}, "method": {"name": "r²SCAN on a slab, with HSE06 for the band edges that are marked so", "program": "dft", "known_error": "Magnets with a gap are untested, and on ten faces of other crystals ionisation energies were on average 0.8 eV too low in r²SCAN and 0.4 eV off in HSE06, and up to 1.7 and 1.1 too low."}, "notes": ["The slab was started in the crystal's magnetic order, and no other was tried at the face.", "The band edges are the crystal's own, and leave out the face's states in the gap.", "The moments are sizes, for each element's outermost atoms, however deep those lie. Each is within a sphere whose radius is about 0.4 of its atom's shortest bond, so a change in that bond at the face changes the value by that alone.", "The cut isn't flat, but goes round some atoms.", "The cut breaks 10.4 Nb–O (2.01 to 2.28 Å) and 7.8 Cu–O (1.92 to 2.40 Å) bonds per nm², for the two new faces together.", "The slab's atoms weren't shaken in DFT, so any distortion that orders the orbitals at the face may have been missed. In our tests with a U on six faces whose ions have a choice of orbitals, shaking lowered two surface energies, by 12 and 23%.", "The slab is bare and stoichiometric. A learned potential (PET-OMat) chose its cut and starting positions, from which r²SCAN relaxed it, with its middle held. A reconstruction may have been missed.", "The remaining notes are on the crystal's structure and ground state.", "r²SCAN can choose the wrong magnetic order, or give one to a crystal that really has none."], "caution": "Some of these results are doubtful; see the notes after them.", "structure": {"cell": {"a": 4.999, "b": 14.221, "c": 5.786, "beta": 92.35}, "sites": [["Cu", "4e", 0.2497, 0.0023, 0.1537], ["Nb", "4e", 0.2372, 0.6584, 0.2084], ["Nb", "4e", 0.2707, 0.1623, 0.6517], ["O", "4e", 0.0511, 0.5987, 0.9321], ["O", "4e", 0.073, 0.5773, 0.4068], ["O", "4e", 0.0978, 0.246, 0.3452], ["O", "4e", 0.4012, 0.7449, 0.9133], ["O", "4e", 0.4443, 0.0789, 0.8397], ["O", "4e", 0.4363, 0.0967, 0.3562]], "relaxed_in": "r²SCAN", "starting_structure": "a measured one from the Crystallography Open Database", "slab": {"atoms": 216, "thickness_A": 16.1, "surface_cell": {"a": 10.0, "b": 15.35, "gamma": 89.1}}}, "values": {"surface_energy_J_per_m2": 1.0, "ionisation_energy_eV": 8.19, "electron_affinity_eV": 6.92, "ionisation_energy_hse06_eV": 9.6, "electron_affinity_hse06_eV": 5.93, "gap_at_face_eV": 0.64, "filled_surface_states_above_valence_top_eV": 0.16, "empty_surface_states_below_conduction_bottom_eV": 0.47, "tensile_surface_stress_averaged_over_directions_N_per_m": -0.8, "outer_atoms_move_out_from_slab_middle_A": {"O": 0.16}, "moment_within_spheres_of_topmost_atoms_μB": {"Cu": 0.65}, "their_moment_within_spheres_in_the_crystal_μB": {"Cu": 0.69}}, "ground_state": {"method": "r²SCAN", "program": "dft", "energy_above_hull_meV_per_atom": 2, "magnetic_order": "antiferromagnetic"}, "notes_on_the_results": {"notes": ["Relaxing moves O atoms by up to 1.2 Å, so the values are of a face that has rearranged, and may no longer end as it was cut.", "The surface stress isn't converged with thickness: a thinner slab gives -0.5 N/m.", "Another cut of this face gives 1.01 J/m².", "The remaining notes are on the crystal's structure and ground state.", "Without a U, the gap in r²SCAN of a compound with moments on an open d shell can be several times too narrow."]}, "run_times": {"this_property": ["The learned potential PET-OMat, first guess at the structure, which DFT may not use (72 atoms): 15 s on 4 vCPUs (AMD EPYC).", "The learned potential PET-OMat, screening and relaxations of candidate slabs, 5 runs: from 9 s (at most 96 atoms) to 9.9 min (at most 200 atoms, 4 faces) on 16 vCPUs, summing to 23 min.", "r²SCAN relaxation in a fixed cell, 10 runs (spin-polarised, cell with vacuum): from 1.7 min (72 atoms, 6 k-points, 9 steps) to 13 min (216 atoms, 6 k-points, 9 steps) on 16 vCPUs (AMD EPYC), summing to 57 min.", "r²SCAN single point, 19 runs (spin-polarised): from 26 s (72 atoms, 6 k-points, cell with vacuum) to 6.3 min (216 atoms, 6 k-points, cell with vacuum) on 16 vCPUs (AMD EPYC), summing to 44 min.", "r²SCAN single point with band energies, 6 runs (spin-polarised): from 20 s (72 atoms, 12 k-points, bands at 1 k-point) to 12 min (216 atoms, 6 k-points, bands at 14 k-points, cell with vacuum) on 16 vCPUs (AMD EPYC), summing to 44 min.", "HSE06 single point with band energies (72 atoms, 6 k-points, bands at 2 k-points, spin-polarised): 86 s on 32 vCPUs (AMD EPYC).", "HSE06 single point, 3 runs (spin-polarised, cell with vacuum): from 5.8 min (72 atoms, 6 k-points) to 26 min (144 atoms, 4 k-points) on 16 vCPUs (AMD EPYC), summing to 40 min.", "HSE06 single point, 2 runs (144 atoms, 4 k-points, spin-polarised, cell with vacuum): 9.7 to 21 min each on 32 vCPUs.", "Together these used 72 vCPU-hours.", "These runs were for 5 cuts of its faces together."]}}